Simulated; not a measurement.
{"formula": "LiYb2OsO6", "space_group": "P2_1/c", "property": "magnetic ground state among collinear orders", "method": {"name": "r²SCAN", "program": "dft", "known_error": "On compounds of Ce, Yb and the actinides in our tests, it told rightly whether a magnet has a net moment or is an antiferromagnet in 29 of 41, and gave moments to 30 of 43 that have no magnetic order. Its competing phases and elements may have used any of our builds. Put on one zero, their energies agreed within 0.13 meV per atom in nine of ten, but about one magnetic run in fifty ended in another state."}, "notes": ["The moments are spins alone, and a site's is that within a sphere whose radius is about 0.4 of its atom's shortest bond. That holds only a third to three quarters of a 4d or 5d ion's spin.", "A label such as O1 counts that element's sites, in the structure's order.", "The values with spin–orbit coupling rest on a further run, with no atom moved and the spins started along c. All the others leave it out.", "r²SCAN binds trivalent Yb too weakly, by about 0.6 eV for each Yb atom beyond its usual error, and divalent YbCl₂ by 0.4, in our tests against measurement. It also puts Yb's filled 4f levels too high, which narrows the gap of a compound of divalent Yb or closes it.", "Beside the open 4f shell of trivalent Ce, Eu or Yb, the gap in r²SCAN usually opens at the 4f levels, and was 4 to 8 times too narrow in our tests on five oxides.", "The magnetic orders were compared without spin–orbit coupling, which is strong on Os, and can change which is lowest."], "caution": "Some of these results are doubtful; see the notes after them.", "structure": {"cell": {"a": 5.238, "b": 5.626, "c": 9.104, "beta": 124.18}, "sites": [["Li", "2a", 0, 0, 0], ["Yb", "4e", 0.2252, 0.079, 0.7503], ["Os", "2d", 0.5, 0, 0.5], ["O", "4e", 0.1389, 0.183, 0.4425], ["O", "4e", 0.2594, 0.7058, 0.4336], ["O", "4e", 0.3809, 0.0455, 0.2574]], "relaxed_in": "r²SCAN", "starting_structure": "a guess, made by putting other elements into another crystal's structure, and relaxing or resizing it with learned potentials"}, "values": {"magnetic_order": "antiferromagnetic", "kind_of_order_is_decided_in_this_method": false, "net_moment_μB_per_formula_unit": 0.0, "site_moments_μB": {"Yb": [0.82, -0.82], "Os": [1.18, -1.18], "O1": [0.12, -0.12], "O2": [0.1, -0.1], "O3": [0.09, -0.09]}, "with_spin_orbit": {"sizes_of_spin_moments_μB": {"Yb": 0.74, "Os": 1.14}}, "without_it_on_the_same_k_points": {"sizes_of_spin_moments_μB": {"Yb": 0.82, "Os": 1.18}}, "list_of_orders": [{"order": "Os opposed to Yb (spins opposed in none of the Os–Os pairs at 5.25 Å, none at 5.33 Å, none of the Yb–Yb pairs at 3.72 Å and all of the Os–Yb pairs at 3.05 Å)", "energy_meV_per_magnetic_atom": -37}, {"order": "spins opposed in all of the Os–Os pairs at 5.25 Å, none at 5.33 Å, all of the Yb–Yb pairs at 3.72 Å and all of the Os–Yb pairs at 3.05 Å", "energy_meV_per_magnetic_atom": -36}, {"order": "the ground state's order (spins opposed in none of the Os–Os pairs at 5.25 Å, all at 5.33 Å, all of the Yb–Yb pairs at 3.72 Å and all of the Os–Yb pairs at 3.05 Å)", "energy_meV_per_magnetic_atom": -35}, {"order": "parallel spins", "energy_meV_per_magnetic_atom": 0}]}, "ground_state": {"method": "r²SCAN", "program": "dft", "energy_above_hull_meV_per_atom": 0}, "notes_on_the_results": {"notes": ["By their coarse meshes of k-points, the list's energies can be several meV off.", "The magnetic order is undecided, since the lowest states are too close to rank with confidence. One of them has a net moment of 1.0 μB per formula unit, and the values are for another. Os spins are parallel out to 5.24 Å, and opposed in all of the Os–Os pairs at 5.35 Å and in all at 5.41 Å. Yb spins are opposed in all of the Yb–Yb pairs at 3.67 Å and in none at 3.88 Å. The spins form alternating (101) layers, 1.5 Å apart.", "This is the lowest state found from 21 collinear starts. The list's distances and energies, per Yb or Os atom, are from rougher runs with fewer k-points, on the structure relaxed from parallel spins. With the two compared states relaxed and with the full k-points, this state lies 41 meV per Yb or Os atom below parallel spins. The order that is lowest in the list ends 0.3 meV per Yb or Os atom above this one. The list leaves out further states, from −34 up."]}}